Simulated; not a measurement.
{"formula": "Rb4K2BiAs", "space_group": "P-6m2", "property": "Bader charges", "method": {"name": "r²SCAN+rVV10, with Bader's analysis of the density", "program": "our DFT code", "known_error": "In our tests on over 100 crystals, our DFT code's and VASP's mean charges of an element differed by 0.01 e in the median, and by about 0.3 e at most, in perchlorates, where our DFT code's match a calculation with all the electrons."}, "notes": ["A Bader charge is not an oxidation state: in a salt it's usually smaller, and in an alloy it also counts how the atoms share the space.", "Our own script averages the atoms' charges, and gives any maximum of the density on a bond between two like atoms of a non-metal or metalloid to those atoms.", "The values leave out spin–orbit coupling.", "The remaining notes are on the crystal's structure and ground state.", "Without spin–orbit coupling, the gap in r²SCAN+rVV10 of a compound of Pb, Bi or Po can be far wider than the real one, as it is in PbTe and Bi₂Te₃.", "With spin–orbit coupling a gap in r²SCAN+rVV10 is usually too narrow, so it needn't be nearer the real one than the gap without."], "structure": {"cell": {"a": 6.041, "c": 11.082}, "sites": [["Rb", "2g", 0, 0, 0.3403], ["Rb", "2h", "1/3", "2/3", 0.1752], ["K", "1e", "2/3", "1/3", 0], ["K", "1f", "2/3", "1/3", 0.5], ["Bi", "1a", 0, 0, 0], ["As", "1d", "1/3", "2/3", 0.5]], "relaxed_in": "r²SCAN+rVV10", "starting_structure": "a calculated one from the Open Quantum Materials Database"}, "values": {"mean_charges_e": {"Rb": 0.66, "K": 0.69, "Bi": -1.99, "As": -2.04}, "mean_basin_volumes_Å3": {"Rb": 35.4, "K": 28.2, "Bi": 80.2, "As": 69.2}}, "ground_state": {"method": "r²SCAN+rVV10", "program": "our DFT code", "energy_above_hull_meV_per_atom": 12, "magnetic_order": "none"}, "notes_on_the_results": {"notes": ["The remaining notes are on the crystal's structure and ground state.", "Spin–orbit coupling takes the ground state's density of states at the Fermi level from 0.00 to 0.19 per eV per atom."]}, "run_times": {"this_property": ["Our DFT code, r²SCAN+rVV10 single point with Bader charges (8 atoms, 144 k-points): 17 s on 4 vCPUs (AMD EPYC)."]}}